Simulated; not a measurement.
{"formula": "Cs3Ho2Br9", "space_group": "R-3c", "property": "effective masses", "method": {"name": "r²SCAN+rVV10 without spin–orbit coupling or phonons, as the bare bands' conductivity masses, averaged over each edge's carriers at 300 K", "program": "Our DFT code and BoltzTraP2 26.3.1"}, "notes": ["A carrier's mass is the harmonic mean over directions.", "The distance to the next band is the least at one k-point, among the states within 0.1 eV of the edge.", "A density-of-states mass gives the effective density of states at 300 K, and can lie under the conductivity mass where a band isn't parabolic.", "Real 4f levels, which are left out, can lie within the gap, and then take the place of a band edge.", "The remaining notes are on the crystal's structure and ground state.", "Ho is calculated as trivalent, with its 4f electrons held in the core, so their moment and levels are left out. Its PAW file is pslibrary's, regenerated with an added f projector that was set by agreement with VASP.", "The gap in r²SCAN+rVV10 is usually too narrow, but the 4f levels that are left out, above all Pr's and Tb's, can really lie inside a wide gap, and make the real one narrower still."], "caution": "Some of these results are doubtful; see the notes after them.", "structure": {"cell": {"a": 13.473, "c": 19.093}, "sites": [["Cs", "18e", 0.3381, 0, 0.25], ["Ho", "12c", 0, 0, 0.1496], ["Br", "18e", 0.8411, 0, 0.25], ["Br", "36f", 0.0061, 0.1794, 0.4154]], "relaxed_in": "r²SCAN+rVV10", "starting_structure": "a measured one from the Crystallography Open Database"}, "values": {"electron_mass_mₑ": 3.7, "electron_masses_by_direction_mₑ": {"in the ab plane": 9.9, "along c": 1.6}, "electron_density_of_states_mass_mₑ": 3.8, "effective_density_of_conduction_states_at_300_K_per_cm3": 1.9e+20, "conduction_bottom_at": "Γ", "distance_to_the_next_conduction_band_eV": 0.0, "hole_mass_mₑ": 2.0, "hole_masses_by_direction_mₑ": {"in the ab plane": 1.8, "along c": 2.4}, "hole_density_of_states_mass_mₑ": 1.7, "effective_density_of_valence_states_at_300_K_per_cm3": 5.5e+19, "valence_top_at": "Γ", "distance_to_the_next_valence_band_eV": 0.06}, "ground_state": {"method": "r²SCAN+rVV10", "program": "our DFT code", "energy_above_hull_meV_per_atom": 0, "magnetic_order_without_4f_moments": "none"}, "notes_on_the_results": {"on_the_method": {"known_error": "We have no test on bands as narrow as its electrons', whose masses depend strongly on the functional, and whose real carriers often hop as small polarons."}}, "run_times": {"this_property": ["Our DFT code, r²SCAN+rVV10 single point with band energies, 6 runs (28 atoms, 3×3×3 k-mesh): from 14 s (bands at 5 k-points) to 1.8 min (bands at 320 k-points) on 16 vCPUs (AMD EPYC), summing to 5.2 min.", "BoltzTraP2, band interpolation and Boltzmann transport (28 atoms, 18 bands, 198 irreducible k-points): 6 s on 4 vCPUs (Intel Xeon).", "Together these used 83 vCPU-minutes."]}}